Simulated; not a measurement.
{"material": "Al(111) on B-ended AlB₂(10−14) (aluminium diboride structure)", "family": "metal films on borides", "design": {"metal": "Al(111)", "substrate": "AlB2(10-14):B"}, "interface": "Al(111) on B-ended AlB₂(10−14) (aluminium diboride structure)", "metal_structure": "fcc", "model": "A clean film on a clean face, at 0 K. It is strained to a common cell with at least six of its atoms to a layer, and never to a smaller one or a multiple of that, even where the two lattices match, so it usually meets the face at many different sites. The work of adhesion is the work to part them, or twice the metal's surface energy if that is less. The contact angle follows from it by the Young–Dupré equation.", "method": "r²SCAN+rVV10 with PAW at 450 eV, in the DFT code. The learned potential PET-MAD searched for the face's reconstruction and the film's placing, and DFT relaxed the lowest that it found, with the ceramic's lower half held and the film's outer layers rigid. There is no dipole correction. Each material's crystal and surface energy, and an insulator's band edges, were calculated once beforehand, and aren't among this design's timed runs.", "check_against_measurements": {"summary": "The work of adhesion was compared with published wetting, mostly read at second hand (Samsonov 1973, Passerone 2006 and 2007, and others). Nearly all is of liquid drops, whose works were divided by 0.78, the median ratio of the liquids' measured tensions to the calculated surface energies. On 18 pairs, changes were 1.21 J/m² off, against 1.36 for predicting none. All 18 were calculated to wet fully, though 13 were measured at over 90°, perhaps on oxidised faces. Each value is then twice the metal's surface energy, whatever the substrate. With one disputed pair, Cu on TiB₂, the method is no better than predicting no change. The height is unchecked. Those pairs are all on TiB₂, ZrB₂ and HfB₂, so the other borides are unchecked, as are films of Sb, Bi and compounds.", "properties": {"work of adhesion": {"bar": "missed, with an error in a change of 1.21 J/m² where at most 0.45 was allowed, and 55% of signs right where 80% were needed", "least_change_taken_as_resolved": "1.3 J/m²"}}}, "warnings": ["This face's ending names its highest atoms, or an ionic crystal's highest cation, which needn't make up its whole outer plane."], "work_of_adhesion_J_per_m2": 2.06, "work_to_part_J_per_m2": 2.11, "work_to_part_before_sides_relax_J_per_m2": 2.44, "work_to_part_by_PET_MAD_J_per_m2": 1.86, "given_back_as_sides_relax_J_per_m2": {"film": 0.19, "ceramic": 0.15}, "contact_angle_degrees": 0, "metal_surface_energy_J_per_m2": 1.03, "ceramic_surface_energy_mean_of_both_faces_J_per_m2": 1.82, "first_layer_above_highest_ceramic_atom_angstrom": 1.58, "first_layer_to_nearest_ceramic_atom": {"Al–B": {"least_angstrom": 2.15, "mean_angstrom": 2.72, "film_atoms": 19, "film_atoms_near_the_least": 12, "near_means_within_angstrom": 0.35}, "Al–Al": {"least_angstrom": 2.53, "mean_angstrom": 3.17, "film_atoms": 19, "film_atoms_near_the_least": 7, "near_means_within_angstrom": 0.35}}, "in_the_top_angstrom_of_a_cell_of_the_bare_face": "4 B and 2 Al", "area_angstrom2": 130.2, "film_principal_strains": [0.0208, -0.0262], "angle_as_laid_between_film_shortest_in_plane_bond_and_face_shortest_repeat_degrees": 24.4, "k_mesh": [3, 3, 1], "crystals": ["AlB₂ is indexed in P6/mmm, with a = 2.994 Å, c = 3.259 Å, as DFT relaxed it. It started from the Materials Project's entry mp-944, which PET-MAD relaxed first."], "structure_relaxed_by_PET_MAD": {"cell_angstrom": [[5.777, 10.488, 0.0], [-6.633, 10.488, 0.0], [0.0, 0.0, 27.797]], "elements": ["B", "B", "B", "B", "B", "B", "B", "B", "Al", "Al", "Al", "Al", "B", "B", "B", "B", "B", "B", "B", "B", "Al", "Al", "Al", "Al", "B", "B", "B", "B", "B", "B", "B", "B", "Al", "Al", "Al", "Al", "B", "B", "B", "B", "B", "B", "B", "B", "Al", "Al", "Al", "Al", "B", "B", "B", "B", "B", "B", "B", "B", "Al", "Al", "Al", "Al", "B", "B", "B", "B", "B", "B", "B", "B", "Al", "Al", "Al", "Al", "B", "B", "B", "B", "B", "B", "B", "B", "Al", "Al", "Al", "Al", "B", "B", "B", "B", "B", "B", "B", "B", "Al", "Al", "Al", "Al", "B", "B", "B", "B", "B", "B", "B", "B", "Al", "Al", "Al", "Al", "B", "B", "B", "B", "B", "B", "B", "B", "Al", "Al", "Al", "Al", "B", "B", "B", "B", "B", "B", "B", "B", "Al", "Al", "Al", "Al", "Al", "Al", "Al", "Al", "Al", "Al", "Al", "Al", "Al", "Al", "Al", "Al", "Al", "Al", "Al", "Al", "Al", "Al", "Al", "Al", "Al", "Al", "Al", "Al", "Al", "Al", "Al", "Al", "Al", "Al", "Al", "Al", "Al", "Al", "Al", "Al", "Al", "Al", "Al", "Al", "Al", "Al", "Al", "Al", "Al", "Al", "Al", "Al", "Al", "Al", "Al", "Al", "Al", "Al", "Al", "Al", "Al", "Al", "Al", "Al", "Al", "Al", "Al", "Al", "Al", "Al", "Al", "Al", "Al", "Al", "Al", "Al", "Al", "Al", "Al", "Al"], "positions_angstrom": [[2.417, 8.961, 13.547], [1.027, 6.273, 13.592], [-0.466, 3.664, 13.694], [3.856, 11.483, 13.678], [2.441, 7.229, 13.431], [1.028, 4.559, 13.443], [-0.432, 1.929, 13.495], [3.896, 9.798, 13.36], [-0.995, 10.788, 13.184], [-2.334, 8.211, 13.138], [1.981, 15.984, 13.166], [0.417, 13.339, 13.191], [-5.593, 11.626, 12.971], [-1.234, 19.465, 13.053], [-2.696, 16.885, 12.987], [-4.118, 14.237, 13.008], [-4.127, 12.53, 12.78], [-5.591, 9.912, 12.736], [-1.245, 17.776, 12.702], [-2.702, 15.176, 12.738], [0.556, 8.26, 12.6], [-0.83, 5.588, 12.536], [3.46, 13.449, 12.544], [2.043, 10.842, 12.464], [-2.719, 11.751, 12.182], [-4.16, 9.112, 12.216], [0.19, 16.976, 12.197], [-1.266, 14.379, 12.212], [-2.724, 10.046, 11.896], [-4.157, 7.408, 11.902], [0.177, 15.281, 11.907], [-1.291, 12.672, 11.881], [3.529, 8.306, 11.718], [2.061, 5.704, 11.699], [0.63, 3.063, 11.771], [4.97, 10.94, 11.751], [-1.267, 9.246, 11.388], [-2.695, 6.615, 11.433], [1.632, 14.48, 11.428], [0.178, 11.862, 11.43], [0.166, 10.161, 11.141], [-1.259, 7.535, 11.161], [-2.71, 4.911, 11.143], [1.616, 12.781, 11.156], [-4.566, 11.055, 10.983], [-0.223, 18.918, 10.974], [-1.672, 16.304, 10.972], [-3.124, 13.687, 10.978], [1.604, 9.366, 10.624], [0.175, 6.746, 10.64], [-1.269, 4.118, 10.66], [3.056, 11.988, 10.638], [1.614, 7.66, 10.41], [0.17, 5.035, 10.42], [-1.267, 2.408, 10.447], [3.052, 10.279, 10.399], [-1.724, 11.2, 10.102], [-3.16, 8.569, 10.104], [1.171, 16.438, 10.109], [-0.277, 13.823, 10.113], [3.064, 6.86, 9.907], [1.62, 4.235, 9.924], [0.176, 1.614, 9.922], [4.51, 9.478, 9.928], [-5.01, 13.015, 9.665], [-6.456, 10.395, 9.659], [-2.124, 18.261, 9.641], [-3.568, 15.638, 9.647], [-0.267, 8.691, 9.365], [-1.712, 6.069, 9.365], [2.621, 13.935, 9.365], [1.177, 11.313, 9.365], [-3.584, 12.227, 9.106], [-5.028, 9.605, 9.106], [-0.695, 17.471, 9.106], [-2.14, 14.849, 9.106], [-3.585, 10.518, 8.849], [0.747, 18.385, 8.849], [-0.697, 15.763, 8.849], [-2.141, 13.14, 8.849], [2.621, 8.81, 8.588], [1.177, 6.187, 8.588], [-0.267, 3.565, 8.588], [4.065, 11.432, 8.588], [-2.137, 9.72, 8.339], [-3.581, 7.098, 8.339], [0.752, 14.964, 8.339], [-0.692, 12.342, 8.339], [-0.718, 10.647, 8.02], [-2.162, 8.025, 8.02], [2.17, 15.891, 8.02], [0.726, 13.269, 8.02], [-5.487, 11.568, 7.814], [-1.155, 19.434, 7.814], [-2.599, 16.812, 7.814], [-4.043, 14.19, 7.814], [0.754, 9.838, 7.564], [-0.69, 7.216, 7.564], [-2.135, 4.594, 7.564], [2.198, 12.46, 7.564], [0.753, 8.129, 7.35], [-0.691, 5.507, 7.35], [3.641, 13.374, 7.35], [2.197, 10.752, 7.35], [-2.499, 11.634, 6.724], [-3.943, 9.012, 6.724], [0.389, 16.878, 6.724], [-1.055, 14.256, 6.724], [2.198, 7.335, 6.796], [0.753, 4.712, 6.796], [-0.691, 2.09, 6.796], [3.642, 9.957, 6.796], [3.625, 8.257, 6.53], [2.181, 5.635, 6.53], [0.737, 3.013, 6.53], [5.069, 10.879, 6.53], [-1.086, 9.143, 6.093], [-2.53, 6.521, 6.093], [1.802, 14.387, 6.093], [0.358, 11.765, 6.093], [-4.395, 12.676, 6.08], [-5.839, 10.054, 6.08], [-1.507, 17.92, 6.08], [-2.951, 15.298, 6.08], [-4.451, 10.998, 5.984], [-0.119, 18.865, 5.984], [-1.563, 16.242, 5.984], [-3.007, 13.62, 5.984], [1.806, 9.257, 5.5], [0.362, 6.635, 5.5], [-1.082, 4.013, 5.5], [3.251, 11.879, 5.5], [5.154, 22.614, 15.433], [-1.14, 14.826, 15.316], [0.968, 16.628, 15.5], [-1.488, 17.603, 14.945], [-4.157, 18.684, 15.541], [0.685, 19.38, 14.697], [-1.893, 20.332, 15.378], [2.058, 10.996, 15.205], [2.871, 20.904, 15.456], [0.269, 22.019, 15.234], [-2.397, 23.206, 15.477], [1.625, 13.866, 15.401], [2.449, 23.605, 14.967], [-0.141, 24.806, 15.553], [3.796, 15.364, 15.067], [2.014, 26.396, 14.857], [-0.81, 27.651, 15.46], [3.239, 18.078, 15.565], [5.474, 19.826, 15.297], [6.174, 21.302, 17.643], [-0.068, 13.606, 17.679], [2.178, 15.265, 17.673], [-0.554, 16.338, 17.712], [-3.108, 17.405, 17.622], [1.686, 18.009, 17.756], [-0.913, 19.072, 17.598], [-3.566, 20.246, 17.64], [3.941, 19.668, 17.704], [1.248, 20.738, 17.676], [-1.343, 21.867, 17.629], [2.571, 12.482, 17.67], [3.485, 22.425, 17.689], [0.88, 23.486, 17.663], [-1.821, 24.642, 17.719], [3.02, 25.16, 17.559], [0.439, 26.317, 17.636], [4.379, 16.879, 17.753], [-0.033, 29.06, 17.706], [1.411, 9.564, 19.993], [0.972, 12.325, 19.993], [3.19, 13.981, 19.993], [0.533, 15.085, 19.993], [-2.125, 16.189, 19.993], [2.751, 16.741, 19.993], [0.094, 17.845, 19.993], [-2.564, 18.949, 19.993], [4.97, 18.397, 19.993], [2.312, 19.501, 19.993], [-0.346, 20.605, 19.993], [-3.003, 21.709, 19.993], [4.531, 21.157, 19.993], [1.873, 22.261, 19.993], [-0.785, 23.365, 19.993], [4.091, 23.917, 19.993], [1.434, 25.021, 19.993], [-1.224, 26.125, 19.993], [0.995, 27.781, 19.993], [5.124, 22.629, 22.297], [-1.092, 14.901, 22.297], [1.126, 16.557, 22.297], [-1.532, 17.661, 22.297], [-4.189, 18.765, 22.297], [0.687, 19.317, 22.297], [-1.971, 20.421, 22.297], [2.004, 11.036, 22.297], [2.905, 20.973, 22.297], [0.248, 22.077, 22.297], [-2.41, 23.181, 22.297], [1.565, 13.797, 22.297], [2.466, 23.733, 22.297], [-0.192, 24.837, 22.297], [3.784, 15.453, 22.297], [2.027, 26.493, 22.297], [-0.631, 27.597, 22.297], [3.344, 18.213, 22.297], [5.563, 19.869, 22.297]]}, "structure_relaxed_by_DFT": {"cell_angstrom": [[5.777, 10.488, 0.0], [-6.633, 10.488, 0.0], [0.0, 0.0, 27.797]], "elements": ["B", "B", "B", "B", "B", "B", "B", "B", "Al", "Al", "Al", "Al", "B", "B", "B", "B", "B", "B", "B", "B", "Al", "Al", "Al", "Al", "B", "B", "B", "B", "B", "B", "B", "B", "Al", "Al", "Al", "Al", "B", "B", "B", "B", "B", "B", "B", "B", "Al", "Al", "Al", "Al", "B", "B", "B", "B", "B", "B", "B", "B", "Al", "Al", "Al", "Al", "B", "B", "B", "B", "B", "B", "B", "B", "Al", "Al", "Al", "Al", "B", "B", "B", "B", "B", "B", "B", "B", "Al", "Al", "Al", "Al", "B", "B", "B", "B", "B", "B", "B", "B", "Al", "Al", "Al", "Al", "B", "B", "B", "B", "B", "B", "B", "B", "Al", "Al", "Al", "Al", "B", "B", "B", "B", "B", "B", "B", "B", "Al", "Al", "Al", "Al", "B", "B", "B", "B", "B", "B", "B", "B", "Al", "Al", "Al", "Al", "Al", "Al", "Al", "Al", "Al", "Al", "Al", "Al", "Al", "Al", "Al", "Al", "Al", "Al", "Al", "Al", "Al", "Al", "Al", "Al", "Al", "Al", "Al", "Al", "Al", "Al", "Al", "Al", "Al", "Al", "Al", "Al", "Al", "Al", "Al", "Al", "Al", "Al", "Al", "Al", "Al", "Al", "Al", "Al", "Al", "Al", "Al", "Al", "Al", "Al", "Al", "Al", "Al", "Al", "Al", "Al", "Al", "Al", "Al", "Al", "Al", "Al", "Al", "Al", "Al", "Al", "Al", "Al", "Al", "Al", "Al", "Al", "Al", "Al", "Al", "Al"], "positions_angstrom": [[2.381, 8.984, 13.558], [0.997, 6.301, 13.585], [-0.478, 3.719, 13.692], [3.815, 11.52, 13.692], [2.414, 7.257, 13.43], [0.99, 4.592, 13.412], [-0.489, 1.98, 13.495], [3.87, 9.828, 13.37], [-0.97, 10.794, 13.144], [-2.345, 8.225, 13.129], [1.945, 15.994, 13.17], [0.44, 13.354, 13.152], [-5.655, 11.668, 12.951], [-1.273, 19.499, 13.018], [-2.72, 16.908, 12.988], [-4.17, 14.27, 12.956], [-4.175, 12.563, 12.749], [-5.633, 9.949, 12.718], [-1.269, 17.798, 12.723], [-2.73, 15.191, 12.755], [0.524, 8.27, 12.594], [-0.871, 5.647, 12.564], [3.39, 13.501, 12.619], [2.013, 10.855, 12.451], [-2.738, 11.767, 12.202], [-4.18, 9.139, 12.24], [0.175, 16.996, 12.203], [-1.286, 14.392, 12.232], [-2.74, 10.062, 11.91], [-4.177, 7.43, 11.914], [0.158, 15.297, 11.902], [-1.31, 12.687, 11.889], [3.53, 8.322, 11.72], [2.057, 5.713, 11.69], [0.612, 3.083, 11.753], [4.942, 10.964, 11.746], [-1.295, 9.264, 11.356], [-2.726, 6.636, 11.405], [1.598, 14.499, 11.381], [0.147, 11.884, 11.366], [0.147, 10.174, 11.126], [-1.277, 7.546, 11.156], [-2.721, 4.92, 11.168], [1.603, 12.791, 11.146], [-4.573, 11.067, 10.995], [-0.233, 18.93, 10.978], [-1.675, 16.309, 10.995], [-3.13, 13.695, 10.979], [1.607, 9.369, 10.632], [0.17, 6.749, 10.644], [-1.272, 4.123, 10.674], [3.057, 11.99, 10.646], [1.604, 7.666, 10.401], [0.16, 5.042, 10.407], [-1.278, 2.416, 10.428], [3.047, 10.284, 10.395], [-1.753, 11.219, 10.078], [-3.189, 8.587, 10.084], [1.142, 16.459, 10.093], [-0.304, 13.846, 10.086], [3.055, 6.866, 9.903], [1.606, 4.242, 9.907], [0.166, 1.62, 9.918], [4.501, 9.485, 9.913], [-5.02, 13.018, 9.649], [-6.463, 10.399, 9.647], [-2.131, 18.263, 9.643], [-3.574, 15.641, 9.644], [-0.267, 8.691, 9.365], [-1.712, 6.069, 9.365], [2.621, 13.935, 9.365], [1.177, 11.313, 9.365], [-3.584, 12.227, 9.106], [-5.028, 9.605, 9.106], [-0.695, 17.471, 9.106], [-2.14, 14.849, 9.106], [-3.585, 10.518, 8.849], [0.747, 18.385, 8.849], [-0.697, 15.763, 8.849], [-2.141, 13.14, 8.849], [2.621, 8.81, 8.588], [1.177, 6.187, 8.588], [-0.267, 3.565, 8.588], [4.065, 11.432, 8.588], [-2.137, 9.72, 8.339], [-3.581, 7.098, 8.339], [0.752, 14.964, 8.339], [-0.692, 12.342, 8.339], [-0.718, 10.647, 8.02], [-2.162, 8.025, 8.02], [2.17, 15.891, 8.02], [0.726, 13.269, 8.02], [-5.487, 11.568, 7.814], [-1.155, 19.434, 7.814], [-2.599, 16.812, 7.814], [-4.043, 14.19, 7.814], [0.754, 9.838, 7.564], [-0.69, 7.216, 7.564], [-2.135, 4.594, 7.564], [2.198, 12.46, 7.564], [0.753, 8.129, 7.35], [-0.691, 5.507, 7.35], [3.641, 13.374, 7.35], [2.197, 10.752, 7.35], [-2.499, 11.634, 6.724], [-3.943, 9.012, 6.724], [0.389, 16.878, 6.724], [-1.055, 14.256, 6.724], [2.198, 7.335, 6.796], [0.753, 4.712, 6.796], [-0.691, 2.09, 6.796], [3.642, 9.957, 6.796], [3.625, 8.257, 6.53], [2.181, 5.635, 6.53], [0.737, 3.013, 6.53], [5.069, 10.879, 6.53], [-1.086, 9.143, 6.093], [-2.53, 6.521, 6.093], [1.802, 14.387, 6.093], [0.358, 11.765, 6.093], [-4.395, 12.676, 6.08], [-5.839, 10.054, 6.08], [-1.507, 17.92, 6.08], [-2.951, 15.298, 6.08], [-4.451, 10.998, 5.984], [-0.119, 18.865, 5.984], [-1.563, 16.242, 5.984], [-3.007, 13.62, 5.984], [1.806, 9.257, 5.5], [0.362, 6.635, 5.5], [-1.082, 4.013, 5.5], [3.251, 11.879, 5.5], [5.213, 22.589, 15.433], [-1.107, 14.82, 15.239], [0.963, 16.644, 15.548], [-1.531, 17.605, 15.002], [-4.157, 18.684, 15.554], [0.726, 19.298, 14.557], [-1.862, 20.332, 15.391], [2.068, 11.006, 15.23], [2.886, 20.891, 15.452], [0.307, 22.004, 15.212], [-2.376, 23.16, 15.512], [1.632, 13.89, 15.399], [2.523, 23.576, 14.821], [-0.096, 24.768, 15.525], [3.842, 15.343, 15.138], [2.008, 26.391, 14.835], [-0.789, 27.633, 15.494], [3.25, 18.086, 15.573], [5.481, 19.804, 15.313], [6.186, 21.282, 17.664], [-0.068, 13.609, 17.67], [2.2, 15.242, 17.69], [-0.567, 16.326, 17.732], [-3.104, 17.402, 17.67], [1.702, 18.004, 17.774], [-0.902, 19.05, 17.659], [-3.549, 20.234, 17.673], [3.95, 19.655, 17.718], [1.267, 20.723, 17.691], [-1.309, 21.838, 17.686], [2.571, 12.472, 17.71], [3.493, 22.423, 17.685], [0.887, 23.476, 17.7], [-1.793, 24.626, 17.724], [3.009, 25.153, 17.528], [0.465, 26.297, 17.644], [4.393, 16.859, 17.772], [-0.037, 29.047, 17.726], [1.425, 9.539, 19.996], [0.985, 12.299, 19.996], [3.204, 13.955, 19.996], [0.546, 15.059, 19.996], [-2.111, 16.163, 19.996], [2.765, 16.715, 19.996], [0.107, 17.819, 19.996], [-2.551, 18.924, 19.996], [4.983, 18.371, 19.996], [2.325, 19.476, 19.996], [-0.332, 20.58, 19.996], [-2.99, 21.684, 19.996], [4.544, 21.132, 19.996], [1.886, 22.236, 19.996], [-0.771, 23.34, 19.996], [4.105, 23.892, 19.996], [1.447, 24.996, 19.996], [-1.21, 26.1, 19.996], [1.008, 27.756, 19.996], [5.137, 22.604, 22.299], [-1.079, 14.875, 22.299], [1.139, 16.531, 22.299], [-1.518, 17.635, 22.299], [-4.176, 18.739, 22.299], [0.7, 19.292, 22.299], [-1.958, 20.396, 22.299], [2.018, 11.011, 22.299], [2.918, 20.948, 22.299], [0.261, 22.052, 22.299], [-2.397, 23.156, 22.299], [1.578, 13.771, 22.299], [2.479, 23.708, 22.299], [-0.178, 24.812, 22.299], [3.797, 15.427, 22.299], [2.04, 26.468, 22.299], [-0.618, 27.572, 22.299], [3.358, 18.187, 22.299], [5.576, 19.844, 22.299]]}, "work_of_adhesion_is_capped": "The calculated work to part is larger than the metal's own work of cohesion, so the work of adhesion is the latter. The work to part is the interface's, and a margin of under about 0.1 J/m² doesn't settle which would break first.", "run_times": ["search of a film's placings with PET-MAD (208 atoms): 150 s on 16 vCPUs (AMD EPYC).", "r²SCAN+rVV10 relaxation of a slab, 5 runs (76 to 208 atoms): 33 to 605 s each on 16 vCPUs (AMD EPYC, Intel Xeon)."]}